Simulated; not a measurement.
{"formula": "Ce4Sn3Si", "space_group": "Pm", "property": "plasma frequency and Fermi velocity", "method": {"name": "r²SCAN", "program": "The DFT code and BoltzTraP2 26.3.1", "known_error": "In our tests on 28 metals, its plasma frequencies missed the measured ones by 13% in the median and were mostly too high, most of all in the magnets Fe and FeSn, at 1.7 and 2.6 times the measured."}, "notes": ["BoltzTraP2 interpolated the bands from 4726 irreducible k-points. The sums over the Fermi surface are at 300 K, without spin–orbit coupling, averaged over magnetic domains. The plasma frequency is Drude's, unscreened. All electrons are taken to have one mean free path λ, which isn't calculated. Correlations that make electrons heavier are left out.", "These are the figures of the magnetic order that is given, and can change much with that order.", "Where Ce's 4f states lie at the Fermi level, their correlation can make the real velocity and plasma frequency far lower.", "The remaining notes are on the crystal's structure and ground state.", "r²SCAN leaves the 4f electron of trivalent Ce at the Fermi level, which can make an insulator a metal. A partly filled 4f shell has several states in r²SCAN, and a calculation can end in one that is up to 0.1 eV per atom above the lowest.", "r²SCAN can give a metal moments that are too large, or that the real one lacks, and can choose the wrong order."], "caution": "The crystal's structure or ground state is in some doubt; see the notes after the results.", "structure": {"cell": {"a": 6.281, "b": 4.298, "c": 8.734, "beta": 90.29}, "sites": [["Ce", "1a", 0, 0, 0], ["Ce", "1a", 0.2497, 0, 0.5264], ["Ce", "1b", 0.4821, 0.5, 0.8718], ["Ce", "1b", 0.7591, 0.5, 0.3817], ["Sn", "1a", 0.5284, 0, 0.1535], ["Sn", "1a", 0.7435, 0, 0.6606], ["Sn", "1b", 0.2279, 0.5, 0.2376], ["Si", "1b", 0.0169, 0.5, 0.7356]], "relaxed_in": "r²SCAN", "starting_structure": "a calculated one from the Open Quantum Materials Database"}, "values": {"plasma_frequency_eV": 0.75, "rms_fermi_velocity_1e5_m_per_s": 1.6, "resistivity_times_mean_free_path_1e-16_ohm_m2": 154, "lowest_plasma_frequency_eV": 0.61, "highest_plasma_frequency_eV": 0.87, "resistivity_times_mean_free_path_along_best_axis_1e-16_ohm_m2": 119, "resistivity_times_mean_free_path_along_worst_axis_1e-16_ohm_m2": 223}, "ground_state": {"method": "r²SCAN", "program": "dft", "energy_above_hull_meV_per_atom": 37, "magnetic_order": "antiferromagnetic"}, "notes_on_the_results": {"notes": ["The plasma frequency is 0.87 eV along b, 0.75 at 10° from c and 0.61 at 10° from the normal to the bc plane, with a root mean square of 0.75. On their own k-mesh, these sums have 0.25 states per eV and atom at the Fermi level.", "The resistivity times λ is 119 × 10⁻¹⁶ Ω m² along b, 151 at 13° from c and 223 at 13° from the normal to the bc plane, with a harmonic mean of 154.", "The remaining notes are on the crystal's structure and ground state.", "One compound that might be among its lowest competing phases, Ce₅Sn₄ (structure by analogy, space group P4_12_12, with 36 atoms in its primitive cell), went uncalculated, so the energy above the hull may be too low.", "In its magnetic order, a distortion shifts atoms by up to 0.02 Å, which is averaged out in the structure that is given."]}, "run_times": {"this_property": ["r²SCAN single point with band energies, 17 runs (16 atoms, 180 k-points, spin-polarised): from 3.9 min (bands at 551 k-points) to 12 min (bands at 617 k-points) on 16 vCPUs, summing to 1.9 h.", "BoltzTraP2, band interpolation and Boltzmann transport, 4 runs (16 atoms, 26 bands): from 3 s (82 irreducible k-points) to 21 s (1,651 irreducible k-points) on 4 vCPUs (AMD EPYC), summing to 34 s.", "BoltzTraP2, band interpolation and Boltzmann transport (16 atoms, 26 bands, 4,726 irreducible k-points): 50 s on 32 vCPUs (AMD EPYC).", "Together these used 30 vCPU-hours."]}}